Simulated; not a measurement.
{"formula": "Mg2GaSbO6", "space_group": "R3", "property": "refractive index and optical absorption", "method": {"name": "r²SCAN by independent particles, moved to HSE06's gap, without excitons, local fields, phonons or spin–orbit coupling", "program": "dft", "known_error": "In our tests on 54 crystals with direct gaps over 1.2 eV, it missed the refractive index measured below the gap by 3% on average, while Abbe numbers were about a quarter too high, and absorption near the edge was often only half the measured."}, "notes": ["The remaining notes are on the crystal's structure and ground state.", "The gap in r²SCAN is typically 20 to 30% too narrow, by our tests."], "values": {"refractive_index_at_long_wavelengths": 1.86, "electronic_permittivity": 3.45, "refractive_index_at_589_nm": 1.89, "refractive_index_at_589_nm_by_polarisation": {"across c": 1.89, "along c": 1.88}, "birefringence_at_long_wavelengths": 0.011, "birefringence_at_589_nm": 0.01, "abbe_number": 41, "onset_of_direct_absorption_at_1_per_μm_eV": 4.61, "onset_above_band_gap_eV": 0.15, "onset_of_direct_absorption_at_10_per_μm_eV": 5.24, "direct_absorption_at_589_nm_per_μm": 0, "efficiency_of_an_ideal_solar_cell_0.5_μm_thick_by_direct_absorption_percent": 0.0}, "structure": {"cell": {"a": 5.124, "c": 13.675}, "sites": [["Mg", "3a", 0, 0, 0], ["Mg", "3a", 0, 0, 0.497], ["Ga", "3a", 0, 0, 0.2114], ["Sb", "3a", 0, 0, 0.7055], ["O", "9b", 0.0425, 0.6858, 0.2749], ["O", "9b", 0.0426, 0.3545, 0.7745]], "relaxed_in": "r²SCAN", "starting_structure": "a calculated one, made by putting other elements into a structure from the Materials Project or the Crystallography Open Database and relaxing it with the learned potential PET-OMat"}, "ground_state": {"method": "r²SCAN", "program": "dft", "energy_above_hull_meV_per_atom": 28, "magnetic_order": "none"}, "notes_on_the_results": {"notes": ["Every transition is moved up by 1.01 eV, which makes the least direct gap 4.61 eV, as in HSE06. The band gap in HSE06 is 4.46 eV, and without phonons nothing is absorbed between the two.", "The transition across r²SCAN's least direct gap, at Γ, is allowed: its Kane energy 2|p|²/m is 5.14 eV, as a mean over polarisations (3.3 across c and 8.9 along c). That is summed over the 3 transitions within about 0.03 eV of the lowest. Another strong transition lies only 0.12 eV higher, and isn't counted.", "The polarisations' onsets lie close together: their spread, from where one reaches 1 per μm to where all do, is 0.01 eV.", "Up to 12 eV, the mean ε₂, smoothed, has peaks of 2.1 at 7.0 eV, 2.6 at 9.0 eV and 5.4 at 10.9 eV.", "The onsets share the error of HSE06's gap. In our tests on crystals other than halides to which it gave 4 to 6 eV, HSE06 missed 14 measured band gaps by 0.4 eV on average, nearly always too narrow, and 28 edges of absorption by as much, either way."]}, "run_times": {"this_property": ["HSE06 single point with band energies (10 atoms, 4×4×4 k-mesh, bands at 2 k-points): 10 s on 16 vCPUs (AMD EPYC).", "r²SCAN single point with independent-particle optics, 2 runs (10 atoms, 196 k-points): 14 s (1 k-point for the optics, 17 empty bands) and 1.9 min (26 empty bands) on 4 vCPUs (AMD EPYC).", "Together these used 11 vCPU-minutes."]}}